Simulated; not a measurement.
{"formula": "CaAgAu2", "space_group": "Cmcm", "property": "relaxed structure and formation energy", "method": {"name": "r²SCAN", "program": "our DFT code", "known_error": "On alloys and other crystals with few anions or none in our tests, it missed measured formation enthalpies by 0.05 eV per atom and volumes by 1.5% on average. Its competing phases and elements may have used any of our builds. Put on one zero, their energies agreed within 0.13 meV per atom in nine of ten, but about one magnetic run in fifty ended in another state."}, "notes": ["A learned potential took the relaxation's first steps, and DFT finished it. No distortion of lower symmetry was looked for, except any that an order of spins or orbitals brings, so the crystal may be unstable against one.", "The values with spin–orbit coupling rest on a further run, with no atom moved. All the others leave it out. In our tests on six compounds, our DFT code and VASP differed by 0.01 eV per atom on average in the coupling's effect on the formation energy.", "The hull is built from a list of measured and predicted phases of these elements, in the same method. Most of those were relaxed by a learned potential and then loosely by DFT, which in a few left the potential's cell as it was.", "In our tests the cohesive energies of 22 transition metals missed by 0.4 eV per atom on average, and a compound carries its elements' errors in proportion.", "The states at the Fermi level are averaged over about 0.1 eV.", "The formation energy is relative to fcc Ca, fcc Ag and fcc Au.", "Our list of phases has no other structure of this formula, so none was compared."], "structure": {"cell": {"a": 6.794, "b": 7.477, "c": 6.376}, "sites": [["Ca", "4c", 0, 0.2152, 0.25], ["Ag", "4c", 0, 0.7805, 0.25], ["Au", "8e", 0.2871, 0, 0]], "relaxed_in": "r²SCAN", "before_relaxation": {"source": "a calculated one from the Alexandria database", "space_group": "Cmcm", "cell": {"a": 6.856, "b": 7.593, "c": 6.394}, "sites": [["Ca", "4c", 0, 0.2145, 0.25], ["Ag", "4c", 0, 0.7814, 0.25], ["Au", "8e", 0.2878, 0, 0]]}}, "values": {"formation_energy_eV_per_atom": -0.511, "energy_above_hull_meV_per_atom": 61, "cohesive_energy_eV_per_atom": 3.46, "band_gap_eV": 0.0, "states_at_fermi_level_per_eV_per_atom": 0.29, "unenhanced_sommerfeld_coefficient_mJ_per_K2_per_mol_of_atoms": 0.69, "density_g_per_cm3": 11.11, "volume_Å3_per_atom": 20.24, "magnetic_order": "none", "formation_energy_with_spin_orbit_eV_per_atom": -0.498, "band_gap_with_spin_orbit_eV": 0.0, "states_at_fermi_level_with_spin_orbit_per_eV_per_atom": 0.29, "dimensions_of_bonding": 3, "is_polar": false, "nearest_neighbours_Å": {"Au–Au": 2.89, "Ca–Au": 2.99, "Ag–Au": 3.01}, "neighbours": {"Ca": "8 Au (4 at 2.99 and 4 at 3.03 Å) and 5 Ag (2 at 3.19, 1 at 3.25 and 2 at 3.43 Å)", "Ag": "8 Au at 3.01 Å and 5 Ca (2 at 3.19, 1 at 3.25 and 2 at 3.43 Å)", "Au": "3 Au (1 at 2.89 and 2 at 3.19 Å), 4 Ca (2 at 2.99 and 2 at 3.03 Å) and 4 Ag at 3.01 Å"}, "lowest_mixture_of_other_formulas": [{"formula": "CaAu2", "space_group": "Imma", "share_of_atoms": 0.75, "formation_energy_eV_per_atom": -0.763, "structure_is_from": "the Materials Project"}, {"formula": "Ag", "share_of_atoms": 0.25}], "energy_above_that_mixture_meV_per_atom": 61}, "notes_on_the_results": {"notes": ["No lower state came from starting with parallel spins."]}, "run_times": {"relaxation_and_ground_state": ["The learned potential PET-MAD, first guess at the structure, which DFT may not use (8 atoms): 10 s on 4 vCPUs (AMD EPYC).", "Our DFT code, r²SCAN single point, 5 runs (8 atoms): from 8 s (60 k-points, spin-polarised) to 32 s (600 k-points) on 4 vCPUs, summing to 81 s.", "Our DFT code, r²SCAN relaxation, 2 runs (8 atoms): 22 s (600 k-points, 5 steps) and 32 s (240 k-points, 23 steps) on 16 vCPUs (Intel Xeon).", "Our DFT code, r²SCAN single point with band energies (8 atoms, 300 k-points, bands at 244 k-points): 12 s on 16 vCPUs (Intel Xeon).", "Our DFT code, r²SCAN single point with density of states (8 atoms, 180 k-points, 1,440-point k-mesh for the density of states): 12 s on 16 vCPUs (Intel Xeon).", "Our DFT code, r²SCAN+SOC single point with density of states (8 atoms, 180 k-points, 1,440-point k-mesh for the density of states): 87 s on 16 vCPUs (Intel Xeon).", "Together these used 50 vCPU-minutes."]}}